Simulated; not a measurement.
{"property": "formation energy and charge levels of a defect in a 2D semiconductor or insulator", "host": "monolayer MoS₂ (2H)", "formula": "MoS2", "defect": "In on a site of S", "symbol": "In_S", "series": ["Atoms on a site of S, in monolayer MoS₂, with what is put in changing", "Monolayers with In on the site of an anion, with the host changing"], "method": "Plane-wave PAW DFT in our DFT code, on a free-standing monolayer that repeats only in its plane, with no symmetry and no vibrations. r²SCAN+rVV10 made 70 rough relaxations in a cell of 48 sites at one k-point, from different sites, remade bonds, random moves and net spins, and from the lowest neutral shapes among 120 relaxations in the learned potential PET-MAD and in another. r²SCAN+rVV10 relaxed the lowest few at each charge in the main cell of 108 sites at Γ, and HSE06, which has no dispersion here, relaxed the lowest few of those, and each charge's shape at the next. r²SCAN+rVV10 also tried HSE06's lowest. rev-vdW-DF2 relaxed only r²SCAN+rVV10's lowest, or failing that HSE06's. Each of these three functionals has its own lattice, which is held. Forces were brought under 0.025 eV/Å. The charges from −2 to +2 were tried. The screened hybrid is a single point on HSE06's structure. It is r²SCAN with a share of exact exchange that follows the sheet's calculated screening, from 6% at short range to 100% at long range. Spin–orbit coupling is only in the values that name it, which are single points with any moment along the normal. Each listed charge's lowest state in the main cell was tested by our DFT code's search for lower electronic states. A charged cell is corrected to a lone defect by our own form of the dielectric-slab correction (after Komsa and others, Phys. Rev. X 4, 031044), with r²SCAN+rVV10's static polarisabilities and the far atoms' potentials.", "lab_check_and_known_error": "This kind missed its lab check for levels, sites and ionisation energies, and passed it for the type of doping. The levels were measured by tunnelling in Mo and W dichalcogenides on substrates, while these sheets are free, and are themselves uncertain by 0.1 to 0.35 eV. With spin–orbit shifts added, HSE06's one-electron levels missed 21 measured depths by 0.30 eV on average (14% of the gap, against a mark of 10%), mostly by being shallower, and ordered 87% of clearly different pairs rightly. Its charge transition levels missed 12 by 0.29 eV (15%), the screened hybrid's by 0.27 (14%), and both ordered only 55% rightly. HSE06 had the measured type of doping in 24 of 26 cases, and the site, shape or spin in 10 of 14, some of them measured on thicker crystals, and two hosts' ionisation energies missed by 3% on average. Before doubtful measurements were set aside those were 25 of 29, 10 of 15 and, for three hosts, 6%. No formation energy was checked against a measurement. In r²SCAN+rVV10, and mostly in Mo and W dichalcogenides, a cell about twice as large moved formation energies and levels by 0.02 eV on average (under 1% of the mean energy or gap), though a shallow carrier's can move by 0.2. In that functional VASP repeated 49 formation energies to 0.02 eV on average (0.7% of their mean size), and 99 levels to under 0.01 eV (0.3% of the gap). In 59 cases from across this kind, a search with three times the starts found an HSE06 state that was over 0.1 eV lower (4% of a typical gap) at 10 of 195 charges, by up to 0.85 eV, though at none in a Mo or W dichalcogenide.", "definitions": "A defect counts as named while its guests stay near their sites and no other atom leaves its own by most of a bond. Other defects of the same atoms, such as swaps, weren't searched in full. Charge transition levels are thermodynamic, between the lowest shapes and spins found at each charge, and include the weakly screened energy of charging a sheet in vacuum. Of the band gaps, only the screened hybrid's and G₀W₀'s have that energy too, so a level just beyond another method's edge (a negative depth) can be inside a free sheet's gap. The screened hybrid's depths can be a few tenths of an eV too large, as its gap is mostly wider than G₀W₀'s and lacks spin–orbit coupling. A substrate or a dielectric would narrow the gap, and make donors and acceptors shallower. A carrier spreads over the cell if its mean weight on the outer half of the atoms is over 60% of that on all. A charge that is only such a carrier isn't counted, and a method that doesn't hold a charge has no value for its levels. A defect that is positive at mid-gap acts as a donor, and one that is negative as an acceptor, while a neutral one may still be a deep trap. There two charges are given where a level lies within 0.1 eV, and a neutral defect's spread carrier counts as given up. The screening length is 2π times the in-plane polarisability. One-electron levels are Kohn–Sham eigenvalues above that method's valence band, aligned by the far atoms with no charge correction. They're among the ten bands on either side of the last filled one, less those that spread over the cell. Without spin or spin–orbit coupling each holds two electrons. HSE06's solid reservoirs have r²SCAN+rVV10's cells, which are scaled to its own minimum unless they hold layers, chains or molecules. In a limit that is rich in one of the host's elements, the monolayer sets the other's, and no further compound is considered. A method in which the monolayer is unstable against its elements has no such limits. Heights count from the bent sheet, and nearest atoms are in Å from the defect's middle, with z along the normal. Moments are Hirshfeld's. A small v is a vacancy.", "notes": ["At the charge +2, r²SCAN+rVV10 didn't hold a further hole at the defect.", "In r²SCAN+rVV10 the level to the charge -2 lies well inside the conduction band, and isn't listed."], "host_values": {"lattice_constants_Å": {"HSE06": [3.15], "r²SCAN+rVV10": [3.172], "rev-vdW-DF2": [3.17]}, "bonds_in_HSE06_Å": {"Mo–S": [2.39]}, "band_gap_eV": {"HSE06": 2.22, "screened hybrid": 2.75, "r²SCAN+rVV10": 1.77, "rev-vdW-DF2": 1.73, "r²SCAN+rVV10 with spin–orbit coupling": 1.73, "G₀W₀ from r²SCAN, on HSE06's structure": 2.49}, "valence_band_from_the_vacuum_eV": {"HSE06": -6.38, "screened hybrid": -6.66, "r²SCAN+rVV10": -6.16, "rev-vdW-DF2": -6.16, "r²SCAN+rVV10 with spin–orbit coupling": -6.12}, "static_screening_length_in_r²SCAN+rVV10_Å": 42.2, "formation_energy_eV_per_formula_unit": {"HSE06": -2.92, "r²SCAN+rVV10": -2.78, "rev-vdW-DF2": -2.68}}, "formation_energy_when_neutral_eV": {"from solid In (I4/mmm) and α-S": {"HSE06": 2.9, "r²SCAN+rVV10": 2.98, "rev-vdW-DF2": 2.81}, "on the two limits": "They are lower bounds, since a guest's own compounds with the host's elements may form first, which can raise them by several eV.", "Mo-rich, with In from solid In (I4/mmm)": {"HSE06": 1.43, "r²SCAN+rVV10": 1.59, "rev-vdW-DF2": 1.47}, "S-rich, with In from solid In (I4/mmm)": {"HSE06": 2.9, "r²SCAN+rVV10": 2.98, "rev-vdW-DF2": 2.81}}, "charge_with_the_Fermi_level_at_mid_gap": {"HSE06": "0", "screened hybrid": "0", "r²SCAN+rVV10": "0", "rev-vdW-DF2": "0"}, "charges_stable_within_the_gap": {"HSE06": [1, 0, -1], "screened hybrid": [1, 0, -1]}, "charge_transition_levels": [{"transition": "(+1/0)", "from_the_vacuum_eV": {"HSE06": -5.64, "screened hybrid": -5.64, "r²SCAN+rVV10": -5.65, "rev-vdW-DF2": -5.59, "r²SCAN+rVV10 with spin–orbit coupling": -5.65}, "above_the_valence_band_eV": {"HSE06": 0.74, "screened hybrid": 1.02, "r²SCAN+rVV10": 0.51, "rev-vdW-DF2": 0.57, "r²SCAN+rVV10 with spin–orbit coupling": 0.48}, "below_the_conduction_band_eV": {"HSE06": 1.48, "screened hybrid": 1.73, "r²SCAN+rVV10": 1.25, "rev-vdW-DF2": 1.16, "r²SCAN+rVV10 with spin–orbit coupling": 1.25}}, {"transition": "(0/-1)", "from_the_vacuum_eV": {"HSE06": -4.64, "screened hybrid": -4.62, "r²SCAN+rVV10": -4.65, "rev-vdW-DF2": -4.6, "r²SCAN+rVV10 with spin–orbit coupling": -4.65}, "above_the_valence_band_eV": {"HSE06": 1.74, "screened hybrid": 2.04, "r²SCAN+rVV10": 1.51, "rev-vdW-DF2": 1.56, "r²SCAN+rVV10 with spin–orbit coupling": 1.48}, "below_the_conduction_band_eV": {"HSE06": 0.48, "screened hybrid": 0.72, "r²SCAN+rVV10": 0.25, "rev-vdW-DF2": 0.17, "r²SCAN+rVV10 with spin–orbit coupling": 0.25}}], "agreement_of_the_methods": "HSE06, r²SCAN+rVV10 and rev-vdW-DF2 agree on the sign of the formation energy from the elements, and span 0.17 eV, or 6% of the largest. HSE06, screened hybrid, r²SCAN+rVV10 and rev-vdW-DF2 agree on its charge at mid-gap. From the vacuum, the 4 functionals' (+1/0) levels span 0.06 eV, or 3% of HSE06's gap. From the vacuum, the 4 functionals' (0/-1) levels span 0.05 eV, or 2% of HSE06's gap.", "states": [{"charge": 1, "method": "HSE06", "net_spin_μB": 0, "structure": "One In lies 1.59 Å outwards from a site of S, with 3 Mo at 3.63 (×2) and 3.66 Å.", "Bader_charges_e": ["In +0.68"], "one_electron_levels_in_the_gap_eV": {"HSE06": ["1.54 (×2): empty, 68% on Mo, 29% on S"], "r²SCAN+rVV10 with spin–orbit coupling": ["0.98 (×2): empty", "1.01 (×2): empty"]}, "charge_correction_eV": 0.87, "nearest_atoms": ["In 0.02 0.00 3.08", "Mo -0.02 -1.76 -0.11", "Mo 1.51 0.88 -0.11", "Mo -1.54 0.88 -0.11", "S 1.51 2.65 1.49", "S -3.07 -0.01 1.49", "S -1.55 -2.65 1.49", "S 1.52 -2.65 1.49", "S 3.04 -0.01 1.49", "S -1.54 2.65 1.49", "S -0.02 0.00 -1.67"]}, {"charge": 0, "method": "HSE06", "net_spin_μB": 1, "structure": "One In lies 1.35 Å outwards and 0.08 Å sideways from a site of S, with 3 Mo at 3.45 Å.", "largest_moments_μB": ["Mo 0.53", "Mo 0.53", "Mo -0.18", "Mo -0.06"], "Bader_charges_e": ["In +0.60"], "one_electron_levels_in_the_gap_eV": {"HSE06": ["0.70: up, filled, 68% on Mo, 30% on S", "1.80: up, empty, 69% on Mo, 27% on S, 5% on In", "0.02 (×2): down, filled, 62% on Mo, 24% on S, 15% on In", "1.85: down, empty, 68% on Mo, 27% on S, 5% on In", "2.01: down, empty, 65% on Mo, 30% on S, 5% on In"], "r²SCAN+rVV10 with spin–orbit coupling": ["0.01: filled", "0.72: filled", "1.26: empty", "1.32: empty", "1.44: empty"]}, "nearest_atoms": ["In 0.00 0.04 2.83", "Mo 0.00 -1.78 -0.10", "Mo 1.58 0.83 -0.13", "Mo -1.59 0.83 -0.13", "S -1.55 -2.68 1.49", "S 1.54 -2.68 1.49", "S 1.54 2.60 1.48", "S -1.55 2.60 1.48", "S 3.09 -0.05 1.49", "S -3.10 -0.05 1.49", "S 0.00 -0.02 -1.67"], "next_states_found": [{"higher_by_eV": {"HSE06": 0.31}, "net_spin_μB": 3, "structure": "One In lies 0.75 Å outwards from a site of S, with 3 Mo at 2.99 Å."}]}, {"charge": -1, "method": "HSE06", "net_spin_μB": 2, "structure": "One In lies 1.17 Å outwards from a site of S, with 3 Mo at 3.32 Å.", "largest_moments_μB": ["Mo 0.61", "Mo 0.61", "Mo 0.61", "Mo -0.07", "Mo -0.07", "Mo -0.07"], "Bader_charges_e": ["In +0.50"], "one_electron_levels_in_the_gap_eV": {"HSE06": ["0.22: up, filled, 45% on Mo, 29% on In, 26% on S", "0.92 (×2): up, filled, 69% on Mo, 28% on S", "0.07: down, filled, 59% on Mo, 41% on S", "0.61: down, filled, 44% on Mo, 40% on In, 16% on S"], "r²SCAN+rVV10 with spin–orbit coupling": ["0.07: filled", "0.25: filled", "0.55: filled", "0.94: filled", "0.98: filled", "1.69 (×2): empty"]}, "charge_correction_eV": 0.75, "nearest_atoms": ["In 0.00 0.00 2.66", "Mo 0.00 -1.81 -0.12", "Mo 1.57 0.91 -0.12", "Mo -1.57 0.91 -0.12", "S 1.54 -2.67 1.49", "S 3.08 0.00 1.49", "S 1.54 2.67 1.49", "S -3.08 0.00 1.49", "S -1.54 -2.67 1.49", "S -1.54 2.67 1.49", "S 0.00 0.00 -1.64"], "next_states_found": [{"higher_by_eV": {"HSE06": 0.16}, "net_spin_μB": 0, "structure": "One In lies 1.16 Å outwards and 0.13 Å sideways from a site of S, with 3 Mo at 3.25 and 3.33 (×2) Å. Its moments are opposed (a broken-symmetry state), so this isn't a true gap between multiplets."}, {"higher_by_eV": {"HSE06": 0.29}, "net_spin_μB": 0, "structure": "One In lies 1.18 Å outwards and 0.17 Å sideways from a site of S, with 3 Mo at 3.28 and 3.31 (×2) Å."}]}], "lowest_neutral_shapes_of_the_search": [{"method": "r²SCAN+rVV10, roughly, in the small cell", "above_the_lowest_eV": 0.0, "net_spin_μB": 1, "structure": "One In lies 1.28 Å outwards and 0.08 Å sideways from a site of S, with 3 Mo at 3.40 (×2) and 3.41 Å."}, {"method": "r²SCAN+rVV10, roughly, in the small cell", "above_the_lowest_eV": 0.28, "net_spin_μB": 3, "structure": "One In lies 0.72 Å outwards from a site of S, with 3 Mo at 2.97 Å."}], "run_times": ["r²SCAN+rVV10 single point in our DFT code (48 atoms): 16 s on 4 vCPUs (AMD EPYC).", "r²SCAN+rVV10 rough relaxations of the search, up to eight in turn, in our DFT code, 18 runs (48 atoms): 35 to 3,296 s each on 4 vCPUs (AMD EPYC, Intel Xeon).", "relaxations with a learned potential, and not DFT (48 atoms): 9 s on one shared H100.", "relaxations with the learned potential PET-MAD, and not DFT (48 atoms): 51 s on 16 vCPUs (Intel Xeon).", "r²SCAN+rVV10 single point in our DFT code, 5 runs (108 atoms): 25 to 89 s each on 16 vCPUs (AMD EPYC).", "r²SCAN+rVV10 relaxation in our DFT code, 10 runs (108 atoms): 73 to 1,872 s each on 16 vCPUs (AMD EPYC, Intel Xeon).", "HSE06 single point in our DFT code (108 atoms): 13 s on one H200.", "HSE06 relaxation in our DFT code, 10 runs (108 atoms): 10 to 30 s each on one H200.", "HSE06 search for a lower electronic state in our DFT code, 3 runs (108 atoms): 31 to 45 s each on one H200.", "r²SCAN+rVV10 search for a lower electronic state in our DFT code, 4 runs (108 atoms): 194 to 1,292 s each on 16 vCPUs (AMD EPYC, Intel Xeon).", "screened hybrid single point in our DFT code (108 atoms): 22 s on one H200.", "screened hybrid single point with a search for a lower electronic state in our DFT code, 3 runs (108 atoms): 27 to 72 s each on one H200.", "rev-vdW-DF2 single point in our DFT code (108 atoms): 21 s on 16 vCPUs (AMD EPYC).", "rev-vdW-DF2 relaxation with a search for a lower electronic state in our DFT code, 3 runs (108 atoms): 57 to 174 s each on 16 vCPUs (AMD EPYC).", "r²SCAN+rVV10 spin–orbit single point in our DFT code (108 atoms): 10 s on one H200.", "r²SCAN+rVV10 spin–orbit single point with a search for a lower electronic state in our DFT code, 3 runs (108 atoms): 17 to 32 s each on one H200."]}